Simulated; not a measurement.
{"step": "Zr(CH3NCH2)(N(CH3)2)* → Zr(N(CH3)2)* + CH3NCH2*", "face": "ZrSi₂(021)", "about": "Part of a network of reactions for the thermal atomic layer deposition of ZrSi2 on itself. The slab was cut from the crystal at rev-vdW-DF2's lattice (a = 3.698, b = 14.789, c = 3.674 Å), and is 8.9 Å thick, with its lowest 56% of atoms held and Si outermost. In rev-vdW-DF2 it had the lowest surface energy, by only 2.8%, of 36 endings of 9 low-index faces that aren't polar, each in its smallest cell, at chemical potentials midway between those of the film's equilibria with its two neighbouring solids. In rev-vdW-DF2's tests of this slab with Cl, CO and an adatom, a finer k-mesh than the energies' moved an energy of adsorption by up to 0.02 eV (1.3%), a wider cell (where the site was the same) by 0.03 eV (2.3%), and more held layers by 0.10 eV (7.1%), where the percentages are of those energies' mean size. By rev-vdW-DF2's static energies this ending would take up more Si even at the film's Si-poor limit, so a lone fragment here binds to a face that would probably be partly covered.", "method": "Plane-wave PAW DFT in our DFT code. rev-vdW-DF2 made the structures and vibrations, from starts that learned potentials proposed, and r²SCAN+rVV10, optB88-vdW and RPBE are single points on those structures. optB88-vdW is close kin to rev-vdW-DF2, so their agreement shows little, and RPBE has no dispersion, so it binds large fragments too weakly. A star marks what is adsorbed. Each fragment is alone in its cell on a clean face, where a film that grows is crowded and rough. Energies are electronic, with no zero-point energy unless they say so. The slab is Zr18Si36, with its lowest 30 atoms held, in a cell of 0.92 nm² by 27.5 Å, with a dipole correction. Its k-mesh is 2×2 shifted for structures and 3×3 for energies, which are extrapolated from a Gaussian smearing of 0.2 eV. Each energy had a search for lower electronic states. rev-vdW-DF2's also tested for a magnet, and the other methods have spin only where it found one. Wavenumbers are with the slab held still, so by the reduced mass the stretch of a bond to one of its atoms is too low, by up to about half where that atom is much the lighter. Reactants and products are each at their lowest found, and apart, from runs that aren't among those timed here. Atoms count as bonded within 1.22 times the sum of their covalent radii plus 0.1 Å, and hollows of different stacking aren't told apart.", "search": "The learned potential PET-MAD began 18 scans and 40 guesses with the bonds half made, and refined the lowest, which it also tried at 24 other places. Another learned potential climbed from 32 copies of the lowest tops. DFT tried 3 of the lowest paths, and a lower one may exist. Moves between sites and conformers are taken to be faster than the step. One calculator jumped between all these structures, which is the likely cause of any warning on its trajectory's energy.", "known_errors": ["Against 15 barriers of small molecules on Ru, Rh, Ir and NiAl, derived from measurements (three are those of functionals that match molecular beams, one of them RPBE), the mean absolute error was 0.41 eV (46% of the mean size) in rev-vdW-DF2, 0.50 (55%) in r²SCAN+rVV10, 0.35 (39%) in optB88-vdW and 0.16 (18%) in RPBE. On average rev-vdW-DF2 put the 7 from the gas 0.56 eV (77%) too low, the 5 splittings on the surface 0.29 eV (31%) too low and the 3 recombinations 0.28 eV (22%) too high. In rev-vdW-DF2, 29 differences between them of over 0.2 eV (0.87 on average) were 58% off, and 86% had the right sign. So rev-vdW-DF2 missed our pass mark (0.2 eV and 25%, with differences under 50% off and 85% right in sign). RPBE met it. Trends between faces are barely tested. No measured case had a halogen, a precursor or a large ligand, or was on Mo or a silicide.", "In all 26 whole reactions that were checked against tabulated enthalpies (of metal halides, carbonyls and RuO₄), all four methods put the way from the gaseous precursor to the film too far uphill, by a mean 1.6 to 1.9 eV a molecule (47% to 57% of the mean size). Their spread doesn't show this error, and how it's shared among the steps is unknown.", "A random 162 steps were searched again on PET-MAD alone, about three times as hard and from another seed. In rev-vdW-DF2 its top was over 0.1 eV lower (about 14% of a typical barrier) in 24, and that much higher in 11. Only 10 of the lower ones were converged saddles that lead to the products, and those were at most 0.5 eV lower.", "As a test of the program alone, VASP made r²SCAN+rVV10 single points on the same structures for 1099 steps of smaller fragments without spin. Its barriers differed from our DFT code's by a mean 0.004 eV (0.6% of their mean size), and by at most 0.03."], "outcome": "The top is a saddle that was converged on DFT's forces, with a negative curvature along its mode. DFT relaxations from its two sides gave the structures before and after it. Those could stop at 0.05 eV/Å, so either may be a shelf and no true minimum.", "top_above_the_reactants_eV": {"rev-vdW-DF2": 1.12, "r²SCAN+rVV10": 1.21, "optB88-vdW": 1.07, "RPBE": 1.01, "range": "0.20 eV, 18% of their mean size (0.14 eV without RPBE)"}, "reaction_energy_eV": {"rev-vdW-DF2": 0.12, "r²SCAN+rVV10": 0.09, "optB88-vdW": 0.1, "RPBE": -0.06, "range": "0.18 eV, of values near zero (0.03 eV without RPBE)", "signs": "differ, but only by RPBE's"}, "rates": {"about": "By transition-state theory, at kT/h over the highest in free energy of the top and the two sides, with no tunnelling, diffusion or count of equivalent paths. Where two fragments meet, a constant is per site, and is to be multiplied by both coverages. The adsorbate's atoms vibrate harmonically on a rigid slab, with imaginary modes and those under 50 cm⁻¹ raised to that, which understates the entropy of what is loosely bound.", "°C": [200, 300, 400], "forward": {"rev-vdW-DF2_zero_point_change_to_the_top_eV": -0.01, "rev-vdW-DF2_prefactor_over_the_top_at_300_°C_per_s": "9.2e+12", "log10_rate_constant_per_s": {"rev-vdW-DF2": [1.1, 3.2, 4.7], "r²SCAN+rVV10": [0.1, 2.4, 4.0], "optB88-vdW": [1.6, 3.6, 5.0], "RPBE": [2.3, 4.2, 5.5], "range": [2.2, 1.8, 1.5], "range_without_RPBE": [1.5, 1.2, 1.0]}}, "backward": {"rev-vdW-DF2_zero_point_change_to_the_top_eV": -0.03, "rev-vdW-DF2_prefactor_over_the_top_at_300_°C_per_s": "5.1e+12", "log10_rate_constant_per_s": {"rev-vdW-DF2": [2.4, 4.2, 5.5], "r²SCAN+rVV10": [1.1, 3.2, 4.6], "optB88-vdW": [2.7, 4.4, 5.7], "RPBE": [1.7, 3.7, 5.0], "range": [1.6, 1.2, 1.1], "range_without_RPBE": [1.6, 1.2, 1.1]}}}, "in_rev-vdW-DF2": {"apart": {"Zr(CH3NCH2)(N(CH3)2)*": "Zr to 4 Si and 2 Zr; C to 1 Zr; H to 1 Zr; N to 1 Si", "Zr(N(CH3)2)*": "Zr to 4 Si and 2 Zr", "CH3NCH2*": "C to 1 Si; N to 1 Si and 1 Zr"}, "along_the_path": {"before": {"eV_against_the_top_on_the_structures_mesh": -0.36, "parting_Zr1–N5_Å": 2.19, "bonded": "Zr to 4 Si and 2 Zr; C to 1 Si; N to 1 Zr"}, "top": {"eV_against_the_top_on_the_structures_mesh": 0.0, "parting_Zr1–N5_Å": 3.03, "bonded": "Zr to 4 Si and 2 Zr; C to 1 Si; N to 1 Zr"}, "after": {"eV_against_the_top_on_the_structures_mesh": -0.36, "parting_Zr1–N5_Å": 4.07, "bonded": "Zr to 4 Si and 3 Zr; C to 1 Si; N to 2 Zr"}}, "at_the_top": {"bonds_to_the_slab_Å": {"Zr1–Si(s)": [2.65, 2.67, 2.93, 3.3], "Zr1–Zr(s)": [3.04, 3.22], "C2–Si(s)": [1.92], "N5–Zr(s)": [2.19]}, "own_bonds_Å": {"C2–N5": 1.47, "N5–C6": 1.46, "Zr1–N14": 2.04, "C10–N14": 1.45, "N14–C15": 1.46}, "bader_charge_e": -0.09, "bader_charges_e": {"Zr1": 1.54, "C2": -0.34, "N5": -1.12, "C6": 0.3, "C10": 0.35, "N14": -1.15, "C15": 0.32}, "work_function_eV": {"clean": 4.95, "with_it": 3.73}, "d_band_centre_of_the_bonded_atoms_when_clean_eV": 1.31, "largest_move_of_a_slab_atom_Å": 0.47, "wavenumbers_cm-1": "29 40 56 68 88 96 113 129 155 174 207 222 262 272 285 303 312 393 520 621 717 901 918 1041 1044 1054 1071 1105 1107 1140 1144 1202 1230 1377 1389 1397 1400 1413 1416 1420 1431 1438 1457 2841 2857 2864 2870 2888 2897 2910 2917 2917 2970 3000", "structure_Å": "Zr1 0.00 0.00 0.88; C2 -0.37 4.08 1.52; H3 0.21 4.77 2.17; H4 -1.22 3.69 2.13; N5 0.49 2.99 1.03; C6 1.52 2.75 2.04; H7 2.21 1.94 1.73; H8 2.13 3.66 2.20; H9 1.05 2.48 3.00; C10 1.32 -0.34 3.81; H11 2.21 0.07 3.32; H12 1.08 0.28 4.70; H13 1.56 -1.36 4.17; N14 0.20 -0.38 2.88; C15 -0.99 -0.99 3.44; H16 -1.79 -1.06 2.67; H17 -0.80 -2.01 3.81; H18 -1.40 -0.39 4.28; Si(s) 0.32 -0.32 -2.01; Zr(s) -0.12 2.39 -0.99; Zr(s) -2.36 -0.83 -1.15; Si(s) -0.08 -2.36 -0.36; Si(s) 2.13 0.72 -0.52; Si(s) -2.70 1.70 0.03; Si(s) -1.08 5.07 0.04"}}, "doubts": ["Some of these results are doubtful; see the notes after them."], "notes_on_the_results": {"doubts": ["On a rigid slab the saddle has no imaginary mode, so its lowest one is left out of the rates."]}, "run_times": ["a search for a fragment's poses with the learned potential PET-MAD (72 atoms): 406 s on 16 vCPUs (Intel Xeon).", "a search for a step's saddles with the learned potential PET-MAD (72 atoms): 1,022 s on 16 vCPUs (AMD EPYC).", "rev-vdW-DF2 search for a saddle and its ends in our DFT code, with the learned potential PET-MAD choosing the steps, 2 runs (72 atoms): 630 to 1,213 s each on 16 vCPUs (Intel Xeon).", "rev-vdW-DF2 relaxation of a slab in our DFT code (54 atoms): 18 s on 16 vCPUs (AMD EPYC).", "rev-vdW-DF2 single point on a slab in our DFT code, with a search for lower electronic states, 3 runs (54 to 72 atoms): 10 to 438 s each on 16 vCPUs (AMD EPYC, Intel Xeon).", "r²SCAN+rVV10 single point on a slab in our DFT code, with a search for lower electronic states, 2 runs (54 to 72 atoms): 226 to 227 s each on 16 vCPUs (Intel Xeon).", "optB88-vdW single point on a slab in our DFT code, with a search for lower electronic states, 2 runs (54 to 72 atoms): 59 to 75 s each on 16 vCPUs (Intel Xeon).", "RPBE single point on a slab in our DFT code, with a search for lower electronic states, 2 runs (54 to 72 atoms): 42 to 50 s each on 16 vCPUs (Intel Xeon).", "searches for saddles and their ends with a learned potential, and not DFT (72 atoms): 31 s on one shared H100.", "rev-vdW-DF2 force constants of an adsorbate by finite differences in our DFT code, 3 runs (72 atoms): 283 to 693 s each on 16 vCPUs (AMD EPYC, Intel Xeon)."]}